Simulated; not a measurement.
{"formula": "MgGeSb2", "space_group": "I-42d", "property": "Seebeck coefficient against doping and temperature", "of": {"carriers": "electrons"}, "method": {"name": "Boltzmann equation at a constant relaxation time, on HSE06's bands with spin–orbit coupling, as our own script fitted them to its levels and r²SCAN's", "program": "The DFT code and BoltzTraP2 26.3.1", "known_error": "In our tests on 16 doped crystals with gaps under 1 eV in r²SCAN, it missed 66 measured coefficients by 20 μV/K in the median, and nine in ten by under 70."}, "notes": ["BoltzTraP2 interpolated the bands from 206 k-points that symmetry leaves distinct, and misses further points near the edges by about 2 meV.", "Each mass is that of one parabolic band with as many electrons and the same conductivity or Seebeck coefficient. Those are of the electrons alone, and count the undoped crystal's own among them.", "The values without an axis are for grains of all orientations side by side.", "While one sign of carrier conducts, the coefficient depends on how the relaxation time changes with energy, and not on its length. The second set of values has scattering in proportion to the density of states, which in doped crystals missed measurements by more, nearly always falling short, and sometimes had the wrong sign.", "Doping only moves the Fermi level in the static crystal's bands, which is crude at 10²¹ per cm³. Phonon drag and polarons are left out, and whether the crystal can be so doped or so heated isn't calculated.", "The remaining notes are on the crystal's structure and ground state.", "Without spin–orbit coupling, a narrow gap in r²SCAN+rVV10 of a compound of Sb, Te, Hg or Tl can be too wide as well as too narrow.", "With spin–orbit coupling a gap in r²SCAN+rVV10 is usually too narrow, so it needn't be nearer the real one than the gap without."], "caution": "Some of these results are doubtful; see the notes after them.", "structure": {"cell": {"a": 6.41, "c": 12.089}, "sites": [["Mg", "4a", 0, 0, 0], ["Ge", "4b", 0, 0, 0.5], ["Sb", "8d", 0.2717, 0.25, 0.125]], "relaxed_in": "r²SCAN+rVV10", "starting_structure": "a calculated one from the Alexandria database"}, "values": {"net_doping_per_cm3": [1e+18, 1e+19, 1e+20, 1e+21], "seebeck_coefficient_microvolt_per_K": {"300 K": [-411, -239, -128, -46], "600 K": [-585, -392, -222, -86], "900 K": [-603, -469, -280, -116]}, "seebeck_coefficient_with_scattering_by_density_of_states_microvolt_per_K": {"300 K": [-222, -80, -23, -10], "600 K": [-399, -212, -80, -21], "900 K": [-390, -309, -141, -36]}, "seebeck_coefficient_by_axis_microvolt_per_K": {"a": {"300 K": [-416, -241, -127, -46], "600 K": [-585, -391, -220, -86], "900 K": [-608, -468, -280, -117]}, "c": {"300 K": [-401, -233, -132, -47], "600 K": [-586, -393, -225, -86], "900 K": [-592, -470, -282, -114]}}, "conductivity_over_relaxation_time_1e18_per_ohm_m_s": {"300 K": [0.12, 1.1, 9.1, 65], "600 K": [0.088, 0.87, 8.0, 58], "900 K": [0.076, 0.69, 6.6, 50]}, "conductivity_over_relaxation_time_by_axis_1e18_per_ohm_m_s": {"a": {"300 K": [0.13, 1.2, 9.6, 67], "600 K": [0.092, 0.91, 8.3, 60], "900 K": [0.078, 0.72, 6.8, 52]}, "c": {"300 K": [0.12, 1.0, 8.2, 62], "600 K": [0.081, 0.8, 7.3, 55], "900 K": [0.071, 0.64, 6.1, 47]}}, "undoped_seebeck_coefficient_microvolt_per_K": {"600 K": -123, "900 K": -81}, "undoped_seebeck_coefficient_with_scattering_by_density_of_states_microvolt_per_K": {"600 K": 190, "900 K": 198}, "undoped_seebeck_coefficient_by_axis_microvolt_per_K": {"a": {"600 K": -204, "900 K": -116}, "c": {"600 K": 21, "900 K": -14}}, "undoped_conductivity_over_relaxation_time_1e18_per_ohm_m_s": {"600 K": 0.00077, "900 K": 0.03}, "undoped_conductivity_over_relaxation_time_by_axis_1e18_per_ohm_m_s": {"a": {"600 K": 0.00074, "900 K": 0.029}, "c": {"600 K": 0.00084, "900 K": 0.031}}, "undoped_carriers_of_each_sign_per_cm3": {"600 K": 4600000000000000.0, "900 K": 2.2e+17}, "fermi_level_above_the_conduction_band_bottom_eV": {"300 K": [-0.03, 0.03, 0.13, 0.3], "600 K": [-0.17, -0.05, 0.08, 0.28], "900 K": [-0.35, -0.17, 0.01, 0.25]}, "conductivity_mass_in_electron_masses": {"300 K": [0.23, 0.25, 0.31, 0.43], "600 K": [0.32, 0.32, 0.35, 0.48], "900 K": [0.4, 0.41, 0.43, 0.56]}, "seebeck_mass_in_electron_masses": {"300 K": [0.53, 0.62, 1.1, 1.6], "600 K": [1.0, 1.0, 1.2, 1.5], "900 K": [1.3, 1.3, 1.3, 1.4]}, "highest_power_factor_over_relaxation_time_1e10_W_per_m_K2_s": {"300 K": 20, "600 K": 52, "900 K": 76}, "doping_at_that_power_factor_per_cm3": {"300 K": 4e+20, "600 K": 4e+20, "900 K": 5e+20}, "seebeck_coefficient_at_that_power_factor_microvolt_per_K": {"300 K": -85, "600 K": -136, "900 K": -163}, "with_a_coefficient_of_at_least_100_microvolt_per_K": {"highest_power_factor_over_relaxation_time_1e10_W_per_m_K2_s": {"300 K": 19}, "doping_at_that_power_factor_per_cm3": {"300 K": 2e+20}, "seebeck_coefficient_at_that_power_factor_microvolt_per_K": {"300 K": -100}}, "gap_of_these_bands_eV": 0.87}, "ground_state": {"method": "r²SCAN+rVV10", "program": "dft", "energy_above_hull_meV_per_atom": 94, "magnetic_order": "none"}, "notes_on_the_results": {"notes": ["The bands are r²SCAN's, corrected by a fit to HSE06's own levels at 37 k-points. Near the edges the fit misses a point that is left out of it by about 2 meV, on average.", "The bands have a gap of 0.87 eV, against a gap of 0.60 eV in r²SCAN with spin–orbit coupling. HSE06 was made self-consistent on a thin k-mesh, which can widen a narrow gap by about 0.05 eV.", "Within 0.3 eV of their bottom, the conduction bands have minima at Γ (one valley), at the zone-boundary point k = (0.5, 0.5, 0) (2 valleys, 0.03 eV higher), at the zone-boundary point k = (0, 0, 1) (one valley, shared by 2 bands, 0.14 eV higher) and at the zone-boundary point k = (0.5, 0.5, 0) (2 valleys, 0.14 eV higher). Here k is in the reciprocal axes of the conventional cell. Valleys with a barrier of under 15 meV between them count as one.", "The undoped crystal's own electrons and holes change the coefficient by 10 μV/K or more up to 10¹⁸ per cm³ at 900 K, and the second set's often at heavier doping and lower temperature too. Those values hang on the gap, and on giving electrons and holes the same relaxation time.", "The undoped values hang on the gap, and the coefficient above all on the assumption that electrons and holes have the same relaxation time. At 600 and 900 K the two sets disagree even in its sign, so the bands alone don't settle it. At 600 K they hold only for a perfect crystal, since a real one's defects can outnumber so few carriers. At 300 K the gap is too wide for the sums to give them.", "The highest power factor is sought among the dopings of 10¹⁷ to 10²¹ per cm³ that give the coefficient the carriers' own sign, and leave the Fermi level within 0.5 eV of the gap. At 300 K its coefficient is under 100 μV/K in size, so the carriers' own conduction of heat would leave a poor thermoelectric."]}, "run_times": {"this_property": ["r²SCAN single point, 2 runs (8 atoms): 8 s (36 k-points) and 11 s (147 k-points) on 4 vCPUs (AMD EPYC).", "r²SCAN single point with band energies, 2 runs (8 atoms, 5×5×5 k-mesh): 9 s (bands at 7 k-points) and 21 s (bands at 61 k-points) on 4 vCPUs (AMD EPYC).", "r²SCAN+SOC single point with band energies, 4 runs (8 atoms, 75 k-points): from 14 s (bands at 20 k-points) to 38 s (bands at 114 k-points) on 16 vCPUs (AMD EPYC), summing to 94 s.", "r²SCAN+SOC single point with band energies (8 atoms, 75 k-points, bands at 5 k-points): 24 s on 4 vCPUs (AMD EPYC).", "Gaussian-process model of a hybrid's correction to the bands, 3 runs: 2 s each on 4 vCPUs (AMD EPYC), summing to 6 s.", "HSE06+SOC single point with band energies, 2 runs (8 atoms, 16 k-points, light settings): 2.3 min (bands at 18 k-points) and 2.4 min (bands at 14 k-points) on 16 vCPUs (AMD EPYC).", "BoltzTraP2, band interpolation and Boltzmann transport (8 atoms, 14 bands, 206 irreducible k-points): 12 s on 4 vCPUs (AMD EPYC).", "BoltzTraP2, band interpolation and search for valleys (8 atoms, 14 bands, 206 irreducible k-points): 10 s on 4 vCPUs (AMD EPYC).", "Together these used 1.8 vCPU-hours."]}}